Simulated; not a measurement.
{"formula": "GeAsP", "space_group": "P2_1", "property": "effective masses", "method": {"name": "r²SCAN+rVV10 without spin–orbit coupling or phonons, as the bare bands' conductivity masses, averaged over each edge's carriers at 300 K", "program": "The DFT code and BoltzTraP2 26.3.1", "known_error": "In our tests against HSE06 with spin–orbit coupling, r²SCAN's mean masses were 8% off for the electrons of 12 semiconductors and 13% off for the holes of nine, which were mostly too light."}, "notes": ["The layers lie in the ab plane.", "A carrier's mass is the harmonic mean over directions.", "The distance to the next band is the least at one k-point, among the states within 0.1 eV of the edge.", "Coordinates of k are in the reciprocal axes of the conventional cell."], "caution": "The crystal's structure or ground state is in some doubt; see the notes after the results.", "values": {"electron_mass_mₑ": 0.28, "electron_masses_by_direction_mₑ": {"at 2° from c": 0.24, "across that direction": 0.31}, "electron_mass_within_layers_mₑ": 0.31, "electron_density_of_states_mass_mₑ": 0.72, "effective_density_of_conduction_states_at_300_K_per_cm3": 1.5e+19, "conduction_bottom_at": "near k = (0.26, 0.26, 0)", "distance_to_the_next_conduction_band_eV": 1.07, "hole_mass_mₑ": 0.45, "hole_masses_by_direction_mₑ": {"at 5° from the normal to the ab plane": 0.28, "along b": 0.55, "at 5° from a": 0.78}, "hole_mass_within_layers_mₑ": 0.64, "hole_density_of_states_mass_mₑ": 0.94, "effective_density_of_valence_states_at_300_K_per_cm3": 2.3e+19, "valence_top_at": "near k = (0.29, 0, 0.02)", "distance_to_the_next_valence_band_eV": 0.5}, "structure": {"cell": {"a": 5.103, "b": 5.104, "c": 5.177, "beta": 89.97}, "sites": [["Ge", "2a", 0.2452, 0, 0.0001], ["As", "2a", 0.4068, 0.6559, 0.2918], ["P", "2a", 0.0837, 0.3329, 0.2686]], "relaxed_in": "r²SCAN+rVV10", "starting_structure": "a calculated one from the Alexandria database"}, "ground_state": {"method": "r²SCAN+rVV10", "program": "dft", "energy_above_hull_meV_per_atom": 23, "magnetic_order": "none"}, "notes_on_the_results": {"notes": ["The remaining notes are on the crystal's structure and ground state.", "At its size, the gap in r²SCAN+rVV10 is typically 20 to 40% too narrow, by our tests, and can be under half the real one."]}, "run_times": {"this_property": ["r²SCAN+rVV10 single point with band energies, 2 runs (6 atoms, 90 k-points): 7 s (bands at 2 k-points) and 16 s (bands at 109 k-points) on 4 vCPUs (AMD EPYC).", "r²SCAN+rVV10 single point with band energies, 4 runs (6 atoms, 90 k-points): from 7 s (bands at 243 k-points) to 15 s (bands at 320 k-points) on 16 vCPUs (AMD EPYC), summing to 47 s.", "BoltzTraP2, band interpolation and Boltzmann transport (6 atoms, 3 bands, 597 irreducible k-points): 10 s on 4 vCPUs (AMD EPYC).", "Together these used 15 vCPU-minutes."]}}